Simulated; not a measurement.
{"formula": "LaPt3Ga5", "space_group": "Pnma", "property": "electric field gradients and quadrupole couplings", "method": {"name": "r²SCAN", "program": "dft", "known_error": "These runs use's own PAW data, which differ from the ground state's."}, "notes": ["The gradients are for atoms at rest. Vzz is the tensor's principal value of largest size. A coupling is the size of eQVzz/h, for the isotope's tabulated quadrupole moment Q (Stone, IAEA, INDC(NDS)-0833, 2021). A site's number counts its element's sites in the structure's order.", "Spin–orbit coupling is left out, which can move the gradients at and beside Pt. In our tests it moved some heavy elements' by next to nothing, and Bi's in Bi₂Se₃ by over half."], "caution": "Some of these results are doubtful; see the notes after them.", "structure": {"cell": {"a": 20.952, "b": 4.151, "c": 7.359}, "sites": [["La", "4c", 0.1417, 0.25, 0.1179], ["Pt", "4c", 0.2356, 0.25, 0.6156], ["Pt", "4c", 0.4151, 0.25, 0.9265], ["Pt", "4c", 0.4264, 0.25, 0.3349], ["Ga", "4c", 0.0176, 0.25, 0.3851], ["Ga", "4c", 0.116, 0.25, 0.6501], ["Ga", "4c", 0.293, 0.25, 0.9216], ["Ga", "4c", 0.2993, 0.25, 0.3161], ["Ga", "4c", 0.49, 0.25, 0.6298]], "relaxed_in": "r²SCAN", "starting_structure": "a guess, made by putting other elements into another crystal's structure, and relaxing or resizing it with learned potentials"}, "values": {"sites": {"La": {"Vzz_1e21_V_per_m2": -9.47, "asymmetry": 0.16, "isotope": "139La", "quadrupole_coupling_size_MHz": 47.2, "highest_NQR_line_MHz": 10.1}, "Pt1": {"Vzz_1e21_V_per_m2": 12.0, "asymmetry": 0.08, "Vzz_axis": "at 43° to its shortest bond (to Ga)"}, "Pt2": {"Vzz_1e21_V_per_m2": -13.1, "asymmetry": 0.04, "Vzz_axis": "towards a neighbouring Ga"}, "Pt3": {"Vzz_1e21_V_per_m2": -1.72, "asymmetry": 0.93, "Vzz_axis": "at 14° to its shortest bond (to Ga)"}, "Ga1": {"Vzz_1e21_V_per_m2": 5.32, "asymmetry": 0.98, "isotope": "69Ga", "quadrupole_coupling_size_MHz": 22.0, "highest_NQR_line_MHz": 12.6}, "Ga2": {"Vzz_1e21_V_per_m2": 3.37, "asymmetry": 0.89, "isotope": "69Ga", "quadrupole_coupling_size_MHz": 13.9, "highest_NQR_line_MHz": 7.84}, "Ga3": {"Vzz_1e21_V_per_m2": -2.6, "asymmetry": 0.03, "isotope": "69Ga", "quadrupole_coupling_size_MHz": 10.8, "highest_NQR_line_MHz": 5.38}, "Ga4": {"Vzz_1e21_V_per_m2": -2.47, "asymmetry": 0.15, "isotope": "69Ga", "quadrupole_coupling_size_MHz": 10.2, "highest_NQR_line_MHz": 5.13}, "Ga5": {"Vzz_1e21_V_per_m2": -3.79, "asymmetry": 0.24, "isotope": "69Ga", "quadrupole_coupling_size_MHz": 15.7, "highest_NQR_line_MHz": 7.9}}}, "ground_state": {"method": "r²SCAN", "program": "dft", "energy_above_hull_meV_per_atom": 0, "magnetic_order": "none"}, "notes_on_the_results": {"notes": ["At Pt1, a coarser mesh of k-points changes the gradient by 7%.", "At Pt3, a coarser mesh of k-points changes the gradient by 17%.", "By Löwdin's projections in the DFT code, Pt1's d orbitals hold 8.98 electrons, and dxy + dx²−y² − (dxz + dyz)/2 − dz² is −0.04, with z along the axis of Vzz; Pt2's d orbitals hold 8.97 electrons, and dxy + dx²−y² − (dxz + dyz)/2 − dz² is 0.00, with z along the axis of Vzz; Pt3's d orbitals hold 8.96 electrons, and dxy + dx²−y² − (dxz + dyz)/2 − dz² is +0.02, with z along the axis of Vzz. These counts move charge from anions to cations, so they compare only between sites with like neighbours, and to about 0.03 electron. A positive imbalance makes Vzz more positive, but uneven p orbitals, which aren't counted, often outweigh it.", "The gradient at Pt1, Pt2 and Pt3 is what is left of large parts that cancel.", "At La, Ga1, Ga2, Ga3, Ga4 and Ga5, a coarser mesh of k-points may change the gradient by up to a quarter, or by 0.04 × 10²¹ V/m² where it is small.", "We haven't compared a gradient at Pt1, Pt2 and Pt3 with measurement, so the known error doesn't cover it.", "Where the asymmetry is near 1, Vzz's sign and axis say little."]}, "run_times": {"this_property": ["r²SCAN single point with electric field gradients (36 atoms, 168 k-points): 82 s on 16 vCPUs (Intel Xeon).", "r²SCAN single point with electric field gradients on a coarser k-mesh as a check (36 atoms, 100 k-points): 4.2 min on 4 vCPUs (Intel Xeon).", "r²SCAN single point (36 atoms, 144 k-points): 83 s on 16 vCPUs (Intel Xeon).", "Together these used 61 vCPU-minutes."]}}